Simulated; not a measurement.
{"formula": "MnCr2Te6", "space_group": "C2/m", "property": "orbital make-up of the electronic states", "method": {"name": "r²SCAN+rVV10, with Löwdin's projections of the states", "program": "our DFT code", "known_error": "In our tests on 61 crystals, our DFT code and VASP agreed within 0.05 eV on a centre and 1 point on a share nine times in ten, but another choice of orbitals often changes a share by 10 to 60% of itself, and typically moves a centre by 0.1 eV, or by 0.3 for an early metal's d and 0.7 for a metal's p."}, "notes": ["Our DFT code projects the states on free atoms' orbitals, made orthogonal by Löwdin's method, and our own script averages over energy, so counts and shares are approximate.", "A shell's centre is the mean energy of the middle 80% of its filled states, over all its element's atoms, and its marks are the means around their 10% and 90% points. Its count includes its share of the bonds, so a formally empty shell has one too.", "Energies are from the Fermi level, and states are counted down to −12 eV, or −17 for Cr 3d, Te 5s and Te 5p. A shell may have gaps between its marks, so its centre is a mean and needn't be a level. Weight in a distant band can pull a mark far out, and the centre too.", "Densities of states are of both spins, and are converged to about 5%, except beside narrow peaks and in dips. Those at the Fermi level are averaged over about 0.1 eV, so beside a steep edge they take in its tail.", "The rest of the states lies in shells that aren't named, such as most elements' outer s, or in no orbital, as between the atoms. Most metals' empty p shells aren't projected on, so their neighbours' counts and shares take in part of that weight.", "These states are calculated without spin–orbit coupling, which would split Te 5p.", "The remaining notes are on the crystal's structure and ground state.", "r²SCAN+rVV10 can give a metal moments that are too large, or that the real one lacks, and can choose the wrong order."], "caution": "The crystal's structure or ground state is in some doubt; see the notes after the results.", "values": {"filled_shells": {"Mn 3d": {"electrons_per_atom": 5.5, "centre_eV": -3.26, "lower_mark_eV": -4.5, "upper_mark_eV": -1.7}, "Cr 3d": {"electrons_per_atom": 4.9, "centre_eV": -1.9, "lower_mark_eV": -4.1, "upper_mark_eV": -0.8}, "Te 5s": {"electrons_per_atom": 1.9, "centre_eV": -11.02, "lower_mark_eV": -12.0, "upper_mark_eV": -7.9}, "Te 5p": {"electrons_per_atom": 4.3, "centre_eV": -2.63, "lower_mark_eV": -4.7, "upper_mark_eV": -0.7}}, "states_at_the_fermi_level_per_eV_per_atom": 0.34, "mean_states_per_eV_per_atom_in_ranges_from_the_fermi_level": {"−1.5 to 0 eV": 0.82, "−0.3 to 0 eV": 0.4, "0 to 0.3 eV": 0.32, "0 to 1.5 eV": 0.35}, "shares_at_the_fermi_level_percent": {"Te 5p": 75, "Cr 3d": 15, "Mn 3d": 5, "Te 5s": 2, "the rest": 3}, "states_at_the_fermi_level_per_eV_per_atom_of_its_element": {"Mn 3d": 0.14, "Cr 3d": 0.23, "Te 5s": 0.009, "Te 5p": 0.38}}, "structure": {"cell": {"a": 13.903, "b": 3.866, "c": 9.017, "beta": 103.19}, "sites": [["Mn", "2a", 0, 0, 0], ["Cr", "4i", 0.3338, 0, 0.6662], ["Te", "4i", 0.0282, 0, 0.3074], ["Te", "4i", 0.3053, 0, 0.3607], ["Te", "4i", 0.3624, 0, 0.9723]], "relaxed_in": "r²SCAN+rVV10", "starting_structure": "a calculated one from the Alexandria database"}, "ground_state": {"method": "r²SCAN+rVV10", "program": "our DFT code", "energy_above_hull_meV_per_atom": 7, "magnetic_order": "ferromagnetic", "kind_of_order_is_decided_in_this_method": false}, "notes_on_the_results": {"notes": ["Within 1.5 eV of the Fermi level the density of states, per eV and atom and averaged over about 0.1 eV, is highest (1.18) at −1.30 eV. Within 1.5 eV of the Fermi level it is lowest (0.23) at +0.95 eV.", "The remaining notes are on the crystal's structure and ground state.", "The magnetic order is undecided, since the lowest states are too close to rank with confidence."]}, "run_times": {"this_property": ["Our DFT code, r²SCAN+rVV10 single point with density of states (9 atoms, 400 k-points, 2,592-point k-mesh for the density of states, spin-polarised): 2.6 min on 16 vCPUs (AMD EPYC)."]}}